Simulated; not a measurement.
{"formula": "BaSrOTe", "space_group": "P4/nmm", "property": "effective masses", "method": {"name": "r²SCAN+rVV10 without spin–orbit coupling or phonons, as the bare bands' conductivity masses, averaged over each edge's carriers at 300 K", "program": "The DFT code and BoltzTraP2 26.3.1", "known_error": "In our tests against HSE06 with spin–orbit coupling, r²SCAN's mean masses were 8% off for the electrons of 12 semiconductors and 13% off for the holes of nine, which were mostly too light."}, "notes": ["A carrier's mass is the harmonic mean over directions.", "The distance to the next band is the least at one k-point, among the states within 0.1 eV of the edge.", "Spin–orbit coupling on its heavy atoms can change the masses markedly.", "Coordinates of k are in the reciprocal axes of the conventional cell.", "The remaining notes are on the crystal's structure and ground state.", "The gap in r²SCAN+rVV10 is typically 20 to 30% too narrow, by our tests.", "With spin–orbit coupling a gap in r²SCAN+rVV10 is usually too narrow, so it needn't be nearer the real one than the gap without."], "values": {"electron_mass_mₑ": 0.37, "electron_masses_by_direction_mₑ": {"in the ab plane": 0.28, "along c": 1.2}, "electron_density_of_states_mass_mₑ": 0.44, "effective_density_of_conduction_states_at_300_K_per_cm3": 7.4e+18, "conduction_bottom_at": "Γ", "distance_to_the_next_conduction_band_eV": 0.63, "hole_mass_mₑ": 0.85, "hole_masses_by_direction_mₑ": {"in the ab plane": 7.4, "along c": 0.31}, "hole_density_of_states_mass_mₑ": 4.7, "effective_density_of_valence_states_at_300_K_per_cm3": 2.6e+20, "valence_top_at": "near k = (0.12, 0.12, 0)", "distance_to_the_next_valence_band_eV": 0.05}, "structure": {"origin_choice": 2, "cell": {"a": 4.876, "c": 9.832}, "sites": [["Ba", "2c", 0.25, 0.25, 0.3284], ["Sr", "2a", 0.75, 0.25, 0], ["O", "2c", 0.25, 0.25, 0.0764], ["Te", "2c", 0.25, 0.25, 0.706]], "relaxed_in": "r²SCAN+rVV10", "starting_structure": "a calculated one from the Open Quantum Materials Database"}, "ground_state": {"method": "r²SCAN+rVV10", "program": "dft", "energy_above_hull_meV_per_atom": 46, "magnetic_order": "none"}, "notes_on_the_results": {"notes": ["The valence band comes within 0.02 eV of its top at Γ too."]}, "run_times": {"this_property": ["r²SCAN+rVV10 single point with band energies (8 atoms, 75 k-points, bands at 32 k-points): 12 s on 4 vCPUs (AMD EPYC).", "r²SCAN+rVV10 single point with band energies, 5 runs (8 atoms, 75 k-points): from 9 s (bands at 168 k-points) to 12 s (bands at 320 k-points) on 16 vCPUs (AMD EPYC), summing to 52 s.", "BoltzTraP2, band interpolation and Boltzmann transport (8 atoms, 6 bands, 665 irreducible k-points): 16 s on 4 vCPUs (AMD EPYC).", "Together these used 16 vCPU-minutes."]}}